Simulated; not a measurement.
{"formula": "LaAl12O19", "space_group": "P6_3mc", "property": "surface energy and work function", "of": {"face": "(0 0 0 1)", "terminations": ["LaO3, with Al at 0.29 Å beneath it as cut", "Al, with 4 O at 0.94 Å, 3 Al at 1.82 Å and O at 2.99 Å beneath it as cut"]}, "method": {"name": "r²SCAN on a slab", "program": "dft", "known_error": "In our r²SCAN tests on four faces of Fe and Ni, work functions were 0.25 to 1.0 eV too low, and Fe's mean surface energy matched measurement; other magnets' are untested."}, "notes": ["The slab was started in the crystal's magnetic order, and no other was tried at the face.", "The surface stress is rough: in our test on one face of a metal, it went from 0.8 to 1.9 N/m with the mesh and the thickness.", "The moments are sizes, for each element's outermost atoms, however deep those lie. Each is within a sphere whose radius is about 0.4 of its atom's shortest bond, so a change in that bond at the face changes the value by that alone.", "The slab's two sides differ, so its energy and stress are their means, and any pair of numbers is in the order of the terminations.", "The slab is bare and stoichiometric. A learned potential (PET-OMat) chose its cut and starting positions, from which r²SCAN relaxed it, with its middle held. A reconstruction may have been missed, and no other thickness was tried.", "The remaining notes are on the crystal's structure and ground state.", "Without a U, r²SCAN can turn an insulating oxide or halide with moments into a metal.", "r²SCAN can give a metal moments that are too large, or that the real one lacks, and can choose the wrong order."], "caution": "The crystal's structure or ground state is in some doubt; see the notes after the results.", "values": {"mean_surface_energy_J_per_m2": 0.59, "work_function_eV": [2.45, 4.91], "mean_tensile_surface_stress_averaged_over_directions_N_per_m": 0.6, "outer_atoms_move_out_from_slab_middle_A": [{"La": -0.03, "O": -0.04}, {"Al": -0.16}], "moment_within_spheres_of_topmost_atoms_μB": [{"La": 0.16}, {"La": 0.28}], "their_moment_within_spheres_in_the_crystal_μB": [{"La": 0.33}, {"La": 0.33}]}, "structure": {"cell": {"a": 5.584, "c": 22.158}, "sites": [["La", "2b", "1/3", "2/3", -0.0001], ["Al", "2a", 0, 0, 0.0149], ["Al", "2a", 0, 0, 0.2513], ["Al", "2b", "1/3", "2/3", 0.2781], ["Al", "2b", "1/3", "2/3", 0.4416], ["Al", "2b", "1/3", "2/3", 0.5612], ["Al", "2b", "1/3", "2/3", 0.7244], ["Al", "6c", 0.1673, 0.8327, 0.8593], ["Al", "6c", 0.1692, 0.8308, 0.1438], ["O", "2a", 0, 0, 0.1019], ["O", "2a", 0, 0, 0.3968], ["O", "2b", "1/3", "2/3", 0.1956], ["O", "2b", "1/3", "2/3", 0.8069], ["O", "6c", 0.1545, 0.8455, 0.6985], ["O", "6c", 0.1557, 0.8443, 0.3023], ["O", "6c", 0.1815, 0.8185, 0.5022], ["O", "6c", 0.4968, 0.5032, 0.1028], ["O", "6c", 0.4969, 0.5031, 0.9002]], "relaxed_in": "r²SCAN", "starting_structure": "a calculated one from the Materials Project", "slab": {"atoms": 64, "thickness_A": 22.2, "surface_cell": {"a": 5.57, "b": 5.57, "gamma": 119.4}}}, "ground_state": {"method": "r²SCAN", "program": "dft", "energy_above_hull_meV_per_atom": 68, "magnetic_order": "ferromagnetic", "kind_of_order_is_decided_in_this_method": false}, "notes_on_the_results": {"notes": ["The cut breaks 11.1 Al–O (1.97 to 2.03 Å) and 11.1 La–O (2.71 to 2.74 Å) bonds per nm², besides 3.7 Al–O (2.62 Å) contacts, for the two new faces together.", "The remaining notes are on the crystal's structure and ground state.", "The magnetic order is undecided, since the lowest states are too close to rank with confidence.", "A distortion to a lower symmetry strains the crystal by up to 0.6% and shifts atoms by up to 0.08 Å, which is averaged out in the structure that is given.", "The ground state's Fermi level lies about 0.8 eV above a gap of about 5.7 eV, with 2 electrons between them for every 64 atoms."]}, "run_times": {"this_property": ["The learned potential PET-OMat, first guess at the structure, which DFT may not use (64 atoms): 26 s on 4 vCPUs (AMD EPYC).", "The learned potential PET-OMat, screening and relaxations of candidate slabs, 6 runs: from 7 s (at most 96 atoms) to 18 min (at most 200 atoms, 4 faces) on 16 vCPUs (AMD EPYC), summing to 44 min.", "r²SCAN relaxation in a fixed cell (64 atoms, 49 k-points, spin-polarised, cell with vacuum, 6 steps): 7.2 min on 16 vCPUs (AMD EPYC).", "r²SCAN relaxation in a fixed cell, 4 runs (192 atoms, 14 k-points, spin-polarised, cell with vacuum): from 10 min (9 steps) to 44 min (17 steps) on 32 vCPUs (AMD EPYC), summing to 1.7 h.", "r²SCAN single point, 5 runs (spin-polarised): from 1.8 min (64 atoms, 300 k-points) to 11 min (192 atoms, 30 k-points, cell with vacuum) on 16 vCPUs (AMD EPYC), summing to 36 min.", "r²SCAN single point (192 atoms, 30 k-points, spin-polarised, cell with vacuum): 16 min on 32 vCPUs (AMD EPYC).", "r²SCAN single point with band energies (192 atoms, 30 k-points, bands at 13 k-points, spin-polarised, cell with vacuum): 14 min on 16 vCPUs (AMD EPYC).", "r²SCAN single point with band energies (192 atoms, 30 k-points, bands at 14 k-points, spin-polarised, cell with vacuum): 20 min on 32 vCPUs (AMD EPYC).", "Together these used 100 vCPU-hours.", "These runs were for 3 cuts of its faces together."]}}